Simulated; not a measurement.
{"subject": "Diffusion of one Mo adatom on Ru(0001) with Bi in a quarter of its top layer", "series": ["Adatoms on Ru(0001) with Bi in a quarter of its top layer, in which the adatom changes", "Mo adatoms on Ru(0001), with a solute in a quarter of its top layer, in which the solute changes"], "substrate": "The cell has Bi₄Ru₆₀ and one adatom, in 10.76 × 10.76 Å at 60°, and is 21.9 Å high. It was cut from the hcp crystal (a = 2.691 Å in PBEsol, and r²SCAN+rVV10's c/a of 1.577), with close-packed rows along x, and its lowest 32 atoms are held. The added element's arrangement is a chosen model, p(2×2), and wasn't compared with others, such as mixed, clustered or misfitted ones. The clean slab was relaxed in each semilocal method, also from one random shake, after which it distorted by up to 0.17 Å in RPBE (which lowers the cell by 0.04 eV). Each method keeps its own lowest structure, and the others' began from r²SCAN+rVV10's. No other reconstruction was tried, whatever the real face does.", "method": {"PBEsol": "Plane-wave PAW in the DFT code, with a cutoff of 420 eV (the middle of a smooth one), 3 × 3 k-points centred on Γ, Gaussian smearing of 0.15 eV extrapolated to zero, and a dipole correction. Spin is collinear, with a free moment. Each site and saddle is converged to 0.03 eV/Å on DFT's own forces, and each saddle's DFT curvature along its path is negative or nearly zero, unless a doubt says otherwise. Forces had an SCF tolerance of 1e-6 eV an atom, which is looser than the default. Each energy had the default, and the program's search for lower electronic states. In a magnetic slab that search keeps the order of the slab's moments.", "r²SCAN+rVV10": "Converged in the same way at its own lattice constant (+0.2%), with a cutoff of 450 eV. Its points began at PBEsol's, and it had no search of its own for other sites or paths.", "RPBE": "Converged in the same way at its own lattice constant (+1.6%), with a cutoff of 420 eV. Its points began at PBEsol's, and it had no search of its own for other sites or paths.", "search": "The learned potential PET-MAD-S v1.6.0, corrected to this case's 42 PBEsol points, proposed the structures. From 9 unlike places it found 2 sites and traced 1 path between sites, and 1 exchange with one surface atom, of which DFT followed the lowest if it came within about 0.6 eV of the hops. Every energy here is DFT's, but which sites a saddle joins, and the stability of each point in other directions, rest on that corrected potential.", "left_out": "The energies have no zero-point or thermal part, and no spin–orbit coupling. The cell is neutral, and the surface has no defects but those named."}, "known_errors": ["No measurement on a strained, capped, alloyed or partly covered metal was compared. Against 87 measured barriers on flat faces, mostly of metals, r²SCAN+rVV10's median error is 26% (0.08 eV), more often too high than too low, which misses our mark of 20%. Between cases that share an adatom or a substrate and differ by over 0.1 eV, it has the right order in 169 of 186 pairs, with a mean error of 47% of the mean difference. The measurements have errors too, and those of different laboratories sometimes differ severalfold. On the 67 that all three have, the median errors are 25% in r²SCAN+rVV10, 26% in PBEsol and 19% in RPBE.", "Against 26 measured adsorption energies of metal atoms, nearly all on metals, r²SCAN+rVV10's median error is 26% (0.53 eV; always guessing the measured median gives 15%), and it binds too strongly in 21. That misses our mark of 10%.", "A harder search from other starts, begun on another potential, was made for 24 random cases of this sort. It changed none of 31 barriers by over 0.03 eV, and 2 more had a value in only one of the searches. Rearranged structures are only met by chance, and it met one over 0.1 eV below the usual search's lowest in 1 of those cases. In one its lowest site was 1.6 eV (20%) higher.", "In 15 random cases on flat metals, two more layers with a finer k-mesh and more vacuum changed barriers by a mean of 0.01 eV (2% of their mean size) and at most 0.03 eV, and adsorption energies by a mean of 0.04 eV (1% or less of their mean size) and at most 0.14 eV. In 1 case the larger cell gave no barrier. In one more the two cells' lowest sites were unlike structures, 2.8 eV apart.", "In 11 random cases on flat metals, a wider cell changed barriers by a mean of 0.01 eV (3% of their mean size) and at most 0.07 eV, and adsorption energies by a mean of 0.04 eV (1% of their mean size) and at most 0.11 eV. In one more the two cells' lowest sites were unlike structures, 1.1 eV apart."], "meanings": "An adsorption energy is from the clean slab and the free atom, and is negative where the atom binds. A barrier for hopping is the highest saddle on the lowest route that was found from the adatom's lowest site to a copy of it, less that site's energy. A structure counts as rearranged, and not as a site, if an atom of the slab has left its place, or if the adatom lies over 2 Å below where it would touch the slab from above (by covalent radii). In an exchange the adatom takes a surface atom's place, and that atom becomes the adatom. Its barrier also counts from the lowest site.", "doubts": ["Some of these results are doubtful; see the notes after them."], "energies_eV": {"barrier for exchange with a surface atom": {"PBEsol": 1.073, "r²SCAN+rVV10": 0.853, "RPBE": 0.894}, "adsorption energy": {"PBEsol": -5.559, "r²SCAN+rVV10": -4.363, "RPBE": -4.284}, "energy after an exchange, from the adatom's lowest site": {"PBEsol": -2.599}, "adsorption energy in the rearranged structure": {"PBEsol": -8.115}}, "not_found": ["PBEsol has no barrier for hopping in the easiest direction, as it didn't converge on a saddle at the top of the path."], "agreement_between_methods": ["The adsorption energy spans 1.275 eV among these 3 methods, or 27% of their mean size.", "They agree on the sign of each energy that more than one of them gives."], "rates_per_second": {"about": "At 25, 100, 250 and 400 °C, for crossing one copy of that saddle from the site that its barrier counts from, by transition-state theory with no tunnelling or recrossing. The prefactors haven't been checked against measurements, and an error of 0.1 eV in a barrier changes a rate 49-fold at 25 °C and 5.6-fold at 400 °C.", "exchange with a surface atom": {"prefactor": "6.2e12, 7.8e12, 1.1e13, 1.4e13 (assumed to be kT/h, so these rates may be tenfold off or more)", "PBEsol": "4.5e-6, 2.5e-2, 5.0e2, 1.3e5", "r²SCAN+rVV10": "2.4e-2, 2.3e1, 6.6e4, 5.8e6", "RPBE": "4.8e-3, 6.6e0, 2.7e4, 2.8e6", "fastest_over_slowest": "5.2e3, 9.4e2, 1.3e2, 44"}}, "routes_in_PBEsol": {"barrier for exchange with a surface atom": "On the corrected potential the Bi atom that is pushed out ends 4.9 Å from where the adatom was."}, "sites_and_saddles_in_PBEsol": {"lowest site": {"place": "an hcp hollow (above an atom of the second layer)", "nearest_neighbours_A": "3 Ru at 2.33", "height_over_the_clean_slab's_outermost_atom_A": 0.65, "most_displaced_atom_of_the_slab": "Bi, by 0.26 Å", "adatom's_Bader_charge_e": 0.37, "adatom's_Hirshfeld_moment_muB": 0.0, "change_in_the_work_function_eV": -0.36, "atoms_around_the_adatom_A": "Mo 0.00 0.00 0.00; Ru 1.47 -0.85 -1.59; Ru 0.00 1.70 -1.59; Ru -1.47 -0.85 -1.60; Bi 0.00 -3.21 -0.41; Bi 2.79 1.61 -0.42; Bi -2.79 1.61 -0.42; Ru 0.00 0.00 -3.68"}, "saddle of the exchange": {"energy_over_the_lowest_site_eV": 1.073, "nearest_neighbours_A": "2 Ru at 2.24", "height_over_the_clean_slab's_outermost_atom_A": 0.39, "most_displaced_atom_of_the_slab": "Bi, by 1.47 Å, with its neighbours 2 Ru at 2.68, 1 Mo at 2.74 Å", "adatom's_Bader_charge_e": 0.51, "adatom's_Hirshfeld_moment_muB": 0.0, "change_in_the_work_function_eV": -0.16, "adatom's_rough_share_of_the_motion_along_the_path": 0.64, "atoms_around_the_adatom_A": "Mo 0.00 0.00 0.00; Ru 1.49 0.95 -1.37; Ru -1.49 0.95 -1.37; Bi 0.00 -2.70 0.46; Ru -2.38 -1.54 -1.34; Ru 2.39 -1.55 -1.34; Ru 0.00 3.17 -1.34; Ru -1.32 -0.75 -3.44; Ru 1.32 -0.75 -3.44; Ru 0.00 1.60 -3.44; Bi 2.68 3.19 -0.07; Bi -2.68 3.19 -0.07"}, "end of the exchange": {"energy_over_the_lowest_site_eV": -2.599, "nearest_neighbours_A": "2 Ru at 2.59, 1 Ru at 2.61, 2 Ru at 2.64, 2 Ru at 2.67, 2 Ru at 2.68", "height_over_the_clean_slab's_outermost_atom_A": -0.95, "most_displaced_atom_of_the_slab": "Bi, by 2.86 Å, with its neighbours 2 Ru at 2.68, 1 Ru at 3.02 Å", "place": "in the place of the atom that it pushed out", "adatom's_Bader_charge_e": 0.71, "adatom's_Hirshfeld_moment_muB": 0.0, "change_in_the_work_function_eV": 0.11, "atoms_around_the_adatom_A": "Mo 0.00 0.00 0.00; Ru -1.32 0.78 -2.08; Ru 0.02 -1.54 -2.08; Ru 1.36 0.78 -2.09; Ru 1.31 2.29 -0.02; Ru 2.64 -0.01 -0.02; Ru -2.66 0.06 -0.04; Ru -1.28 -2.34 -0.04; Ru -1.30 2.34 -0.02; Ru 1.38 -2.30 -0.02; Bi -2.20 -1.27 2.25; Ru -2.69 -1.55 -2.06; Ru 0.01 3.12 -2.07; Ru 2.71 -1.55 -2.07"}, "other site 1": {"energy_over_the_lowest_site_eV": 0.412, "place": "an fcc hollow (above no atom of the second layer)", "nearest_neighbours_A": "3 Ru at 2.33", "height_over_the_clean_slab's_outermost_atom_A": 0.75, "most_displaced_atom_of_the_slab": "Bi, by 0.29 Å", "adatom's_Bader_charge_e": 0.37, "adatom's_Hirshfeld_moment_muB": 0.0, "change_in_the_work_function_eV": -0.29, "atoms_around_the_adatom_A": "Mo 0.00 0.00 0.00; Ru 1.48 0.85 -1.59; Ru -1.48 0.85 -1.59; Ru 0.00 -1.71 -1.59; Bi -2.75 -1.59 -0.48; Bi 2.75 -1.59 -0.49; Bi 0.00 3.18 -0.50; Ru 1.36 -0.78 -3.79; Ru -1.36 -0.78 -3.79; Ru 0.00 1.57 -3.79"}, "rearranged structure": {"energy_over_the_lowest_site_eV": -2.556, "nearest_neighbours_A": "2 Ru at 2.59, 2 Ru at 2.62, 1 Ru at 2.63, 2 Ru at 2.66, 2 Ru at 2.73, 1 Bi at 2.87", "height_over_the_clean_slab's_outermost_atom_A": -0.95, "most_displaced_atom_of_the_slab": "Bi, by 2.15 Å, with its neighbours 2 Ru at 2.73, 1 Mo at 2.87 Å", "adatom's_Bader_charge_e": 0.66, "adatom's_Hirshfeld_moment_muB": 0.0, "change_in_the_work_function_eV": 0.09, "atoms_around_the_adatom_A": "Mo 0.00 0.00 0.00; Ru -1.30 0.81 -2.09; Ru 0.05 -1.53 -2.09; Ru -2.62 0.01 -0.03; Ru -1.30 -2.27 -0.03; Ru 1.39 0.80 -2.08; Ru 1.39 -2.27 -0.02; Ru -1.27 2.33 -0.02; Ru 2.73 0.00 -0.01; Ru 1.37 2.37 -0.01; Bi 1.52 0.88 2.27; Ru -2.64 -1.53 -2.08; Ru 2.74 -1.53 -2.08; Ru 0.04 3.14 -2.08"}}, "clean_surface": {"work_function_eV": {"PBEsol": 4.17, "r²SCAN+rVV10": 4.18, "RPBE": 3.93}, "largest_Hirshfeld_moment_of_an_atom_muB": {"PBEsol": 0.0, "r²SCAN+rVV10": 0.61, "RPBE": 0.0}}, "free_atom": {"moment_muB": {"PBEsol": 6.0, "r²SCAN+rVV10": 6.0, "RPBE": 6.0}}, "notes_on_the_results": {"doubts": ["The search met a structure in which the atom has gone beneath the surface, or displaced or reacted with its atoms, and which is 2.56 eV lower in PBEsol. So any barriers are those of a metastable adatom, and the barrier to that structure, which wasn't calculated, may be lower.", "For the lowest site and saddle of the exchange, the program warned in r²SCAN+rVV10 that it couldn't confirm the electronic state as the lowest.", "The clean slab is magnetic in r²SCAN+rVV10 (up to 0.61 μB on an atom), but not in PBEsol and RPBE. That magnetism may be an error of the functional, which its values then carry.", "The clean slab takes another structure in RPBE than in r²SCAN+rVV10, so their values are for unlike surfaces."]}, "run_times": ["r²SCAN+rVV10 relaxation of a bulk metal in the DFT code (2 atoms): 12 s on 8 vCPUs (AMD EPYC).", "r²SCAN+rVV10 relaxation of a clean slab (64 atoms): 965 s on 16 vCPUs (AMD EPYC).", "PBEsol relaxation of a bulk metal in the DFT code (2 atoms): 8 s on 8 vCPUs (AMD EPYC).", "PBEsol relaxation of a clean slab, 2 runs (64 atoms): 52 to 246 s each on 16 vCPUs (AMD EPYC).", "search for sites and paths on the learned potential PET-MAD-S v1.6.0 (65 atoms): 306 s on 8 vCPUs (AMD EPYC).", "PBEsol single points that steer the search in the DFT code, 8 runs (65 atoms): 121 to 343 s each on 16 vCPUs (AMD EPYC, Intel Xeon).", "search for sites and paths on the learned potential PET-MAD-S v1.6.0, corrected to the DFT points so far, 4 runs (65 atoms): 283 to 344 s each on 8 vCPUs (AMD EPYC).", "PBEsol points that settle a minimum, and its search for lower states, in the DFT code, 4 runs (65 atoms): 251 to 472 s each on 16 vCPUs (AMD EPYC, AMD EPYC 9R45, Intel Xeon).", "PBEsol points that settle a saddle, and its search for lower states, in the DFT code, 3 runs (65 atoms): 364 to 2,667 s each on 16 vCPUs (AMD EPYC, Intel Xeon).", "PBEsol single point of a clean slab, with the search for lower states, in the DFT code (64 atoms): 277 s on 16 vCPUs (AMD EPYC).", "PBEsol states of a free atom in the DFT code (1 atoms): 10 s on 8 vCPUs (AMD EPYC).", "r²SCAN+rVV10 single point of a clean slab, with the search for lower states, in the DFT code (64 atoms): 495 s on 16 vCPUs (AMD EPYC).", "r²SCAN+rVV10 states of a free atom in the DFT code (1 atoms): 25 s on 8 vCPUs (AMD EPYC).", "r²SCAN+rVV10 points that settle a minimum, and its search for lower states, in the DFT code (65 atoms): 1,314 s on 16 vCPUs (AMD EPYC).", "r²SCAN+rVV10 points that settle a saddle, and its search for lower states, in the DFT code (65 atoms): 3,456 s on 16 vCPUs (Intel Xeon).", "RPBE relaxation of a bulk metal in the DFT code (2 atoms): 8 s on 8 vCPUs (AMD EPYC).", "RPBE relaxation of a clean slab, 2 runs (64 atoms): 58 to 502 s each on 16 vCPUs (AMD EPYC).", "RPBE single point of a clean slab, with the search for lower states, in the DFT code (64 atoms): 325 s on 16 vCPUs (AMD EPYC).", "RPBE states of a free atom in the DFT code (1 atoms): 9 s on 8 vCPUs (AMD EPYC).", "RPBE points that settle a minimum, and its search for lower states, in the DFT code (65 atoms): 373 s on 16 vCPUs (AMD EPYC).", "RPBE points that settle a saddle, and its search for lower states, in the DFT code (65 atoms): 902 s on 16 vCPUs (Intel Xeon)."]}